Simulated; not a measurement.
{"title": "A matched pair for the selective deposition of HfO₂: HfCp(NMe₂)₃, with SiMe₃(NMe₂) as the inhibitor, on Cu(111) and on SiO₂", "precursor": "HfCp(NMe₂)₃ [(cyclopentadienyl)tris(dimethylamido)hafnium]", "inhibitor": "SiMe₃(NMe₂) [(dimethylamino)trimethylsilane]", "co-reactant": "H₂O [water]", "series": ["Selective deposition: each precursor, after SiMe₃(NMe₂) [(dimethylamino)trimethylsilane], on two surfaces. The first is bare Cu(111), and the second is amorphous SiO₂ with 4.1 OH per nm²", "Selective deposition: HfCp(NMe₂)₃ [(cyclopentadienyl)tris(dimethylamido)hafnium], after each inhibitor, on two surfaces. The first is bare Cu(111), and the second is amorphous SiO₂ with 4.1 OH per nm²"], "method": "Plane-wave PAW DFT, on periodic slabs. Learned potentials quenched any glass and proposed the poses and paths, and r²SCAN+rVV10 refined the lowest, so it gives the structures, bond lengths and charges. The other functionals' energies are single points on those structures, with hybrids only where the slab has a gap. A lower pose or path may exist, and only a few sorts of first reaction were searched. On a layer those were up to three sorts at what is left of the surface, and one attack on the inhibitor.", "known_errors": "Such calculations failed our test of whether they predict a measured selectivity. A kinetic rule, which we fixed beforehand, turned their energies into a call of growth on one surface, on the other, or with no selectivity. It was right for 22 of 50 published cases (44%), where always saying “no selectivity” is right for 25. Of the 25 selective cases it got 6 and had 3 backwards, and it called 9 of the other 25 selective. Where all the functionals agreed it was right for 19 of 38. On 24 further cases it got 11, as does that same guess. This tests the slabs, the energies and that rule together, and says nothing of any one energy's accuracy. The simpler comparisons of rates that are given here weren't tested themselves, and neither they nor the methods' agreement should be read as a forecast of whether or where a film grows. Each surface is one small, ideal patch, which is taken to stay as it is. A rate is that of the most reactive site that was found, however scarce, so a face with few such sites can seem as reactive as one with many. Steps, grain boundaries, dirt, later reactions, the precursor's decomposition in the gas and the growth of nuclei are left out, so a ratio of first steps' rates isn't a film's selectivity. This method's transition states missed our check against measurements: r²SCAN+rVV10 put 18 of 19, mostly of small molecules on silicon and metals, lower against the gas than experiments do, and was off by 0.38 eV on average (76% of their mean size, or 3.7 decades in a rate at 250 °C), and rev-vdW-DF2 by 0.30 eV (59%). A second check judged r²SCAN+rVV10's mean errors by pass marks that we fixed beforehand. Its measurements are mostly of small molecules, and its desorptions mostly of weakly bound ones, near 200 K. The 55 free-energy barriers to desorption from metals were 22% off, mostly too high, which passes, but is no better than guessing one value for all (rev-vdW-DF2 was 30% off, mostly too low, and misses). Without Au and Ag r²SCAN+rVV10's error is 32%, which would miss. The 31 on bare oxides and graphite were 18% off, which passes (rev-vdW-DF2 was 29% off, and misses). The 20 prefactors of desorption were 1.5 decades off, mostly too high, which only just passes, but is no better than guessing one value for all. The 16 free-energy barriers to a first reaction on metals were 26% off, mostly too low, which misses (rev-vdW-DF2 was 26% off, mostly too low, and misses). The 14 free-energy barriers to a layer's decomposition on metals were 51% off, mostly too high, which misses, and is no better than guessing one value for all (rev-vdW-DF2 was 50% off, and misses). The worst was four times too high, in a perfect layer that left its fragments no free site, and 3 more layers gave no value. The 10 chances that a precursor reacts at a collision were 4.2 decades off, too high in 8, which misses, and is no better than guessing one value for all (rev-vdW-DF2 was 4.0 decades off, too high in 8, and misses). About half of those references are our estimates from the dose that saturates a face, whereas the calculation is for its best site. The 12 chances that H₂ or CH₄ reacts at a collision with a metal were 1.6 decades off, too high in 12, which passes (rev-vdW-DF2 was 1.0 decades off, too high in 10, and passes). The 43 full layers' densities were 27% off, which misses. On metals the outcome was right for 42 of 43 molecules that react on heating, and 18 of 27 that leave whole, which misses. Another 5 of its slowest cases hadn't ended. No rate was checked for a precursor of Mo, Ru or Hf, on a native oxide, or for any precursor on a layer. The SiO₂ slab isn't in its lowest form. The values here count from the slab as it was prepared, unless they say otherwise.", "definitions": "Energies are electronic ones, in eV, with no zero-point term. A binding energy, a top and a reaction energy count from the surface and the molecule apart, and are negative where they lie lower. A reaction's top is its highest saddle, or what stands in for one, and its products may lie higher still. Its barrier is that top above the whole molecule's bound state, as it's given. No barrier was searched between that state and the gas or a path's start, so the desorption barrier is taken as the binding's size. A reaction's values are those of the site where its path was followed, and its product may lie lower at another. A table of the fastest reaction's rates takes each method's own fastest at each temperature. But on a layer each reaction's way in from the gas was followed too, and gives the top where it's the harder step. A layer's loss counts from the intact layer, with any co-reactant apart. It's that of one of the better-held molecules, so a weaker one may go sooner, and the last ones later. A method that has no value for it is given r²SCAN+rVV10's in the fates. Those and the uptakes are a freshly dosed layer's, before any co-reactant. A star marks what is bound to the surface, and ·H a molecule or ligand that has taken up a hydrogen.", "rates": {"about": "Rates are by transition-state theory, from each named method's energies on r²SCAN+rVV10's structures, with a value for each temperature. The spread is the range of the methods' logarithms. rev-vdW-DF2 and optB88-vdW are close kin, so their agreement shows little. Gases are ideal, with their translation, rigid rotation, symmetry number and spin. Calculated vibrations are r²SCAN+rVV10's harmonic ones, of the whole molecule and of the surface's light atoms that it engages. A small imaginary one counts as real, and any under 50 cm⁻¹ is raised to that. Estimated vibrations come from a rule of ours, which turns a gas's rigid motions into soft vibrations and is fitted to calculated ones, so their prefactors are only typical ones. On 919 calculated states, most of them outside that fit, it misses the free energy's thermal part by 12% on average (about 13-fold in a rate at 280 °C), and by far more with bulky ligands, so it's shifted to match a like calculated state where there is one. For a bulky precursor that is bonded or reacting on an insulator's layer, that shift instead comes from fits of ours to how tightly its structure is held, made on about 4,000 calculated states. With each face left out in turn, they miss those states' thermal part by 5% on average (about threefold in a rate at 250 °C). They're less sure in the most crowded states, and at a top that is no saddle. Every site is taken to cover 0.2 nm², to match the calculated one, to ignore its neighbours and to trap each molecule that strikes it while it's empty. Desorption follows from that by detailed balance. “At once” marks a constant over kT/h, about 10¹³ s⁻¹, where this theory fails and no spread is given. A reaction's rate is how fast an unreacted site is converted for good, if that were its only reaction. A product can fall back until its by-product leaves, or until a further step uses it up, which is assumed to take a second. Only the time that a site spends unreacted is counted, so a rate can exceed that step's. A layer's group that leaves as a molecule counts as lost only once it's in the gas. An H atom that splits off an arriving molecule on a metal is assumed not to return. The rate includes the wait for a molecule, so it can't exceed the collisions, and methods that all reach that limit may still differ on the barrier. Tunnelling, other conformers and a weakly bound molecule's free gliding are left out, so the spread isn't the whole error. These are single steps on an ideal face, and not rates of growth.", "celsius": [150, 250, 350], "pressures_Pa": {"precursor": 10, "inhibitor": 100, "co-reactant": 100}}, "surfaces": {"Cu(111)": {"is": "bare Cu(111)", "work_function_eV": {"r²SCAN+rVV10": 4.93}}, "SiO₂": {"is": "amorphous SiO₂ with 4.1 OH per nm²", "note": "This is one patch of 1.5 nm² of one glass, whose sites differ from each other and from other patches'. It has strained small rings, and hollows about 5 Å deep.", "slab's_band_edges_from_the_vacuum_eV": {"r²SCAN+rVV10": {"highest_filled": -8.15, "lowest_empty": -1.93}, "HSE06-D3(BJ)": {"highest_filled": -9.09, "lowest_empty": -1.75}}}}, "precursor_on_the_clean_surfaces": {"Cu(111)": {"cell": "0.88 nm², 64 atoms before the gas, 4×4 k-points and 510 eV", "doubts": ["Some of these results are doubtful; see the notes after them."], "whole_molecule": {"held_by": "3 bonds between its N and the face's Cu and 3 bonds between its Hf and the face's Cu", "shortest_distances_Å": {"its N to the face's Cu": 2.24, "its Hf to the face's Cu": 3.09}, "its_most_stretched_bond": "Hf–N, by 4%", "bader_charge_of_the_bound_molecule_e": 0.0, "binding_energy_eV": {"r²SCAN+rVV10": -1.37, "rev-vdW-DF2": -0.8, "optB88-vdW": -1.01, "spread": "0.57 eV (42%)"}, "vibrations": "calculated", "desorption": {"log10_prefactor_per_second_at_250_C": 21.4, "log10_rate_constant_per_second": {"r²SCAN+rVV10": [5.9, 8.9, 10.8], "rev-vdW-DF2": [12.6, "at once", "at once"], "optB88-vdW": [10.1, 12.3, "at once"], "spread": [6.7, null, null]}}}, "fastest_reaction_by_r²SCAN+rVV10_at_250_C": {"equation": "HfCp(NMe₂)₃ → C₁₁H₂₂HfN₃* + H*, by C–H scission", "doubts": ["Some of these results are doubtful; see the notes after them."], "sort": "scission of one of its C–H bonds", "lengths_at_its_top_Å": {"C–H, parting": 1.83}, "bader_charge_of_the_gas's_atoms_at_its_end_e": 0.03, "reaction_energy_eV": {"r²SCAN+rVV10": -0.87, "rev-vdW-DF2": -0.5, "optB88-vdW": -0.7, "spread": "0.37 eV (43%)"}, "vibrations": "calculated", "log10_prefactor_per_second_at_250_C": 15.0, "notes_on_the_results": {"doubts": ["By r²SCAN+rVV10 at 250 °C its H could return within a second, so its rate holds only if that H is carried off."]}}, "other_reactions": [{"equation": "HfCp(NMe₂)₃ → Hf(C₅H₅)(NMe₂)₂* + NMe₂*", "doubts": ["Some of these results are doubtful; see the notes after them."], "r²SCAN+rVV10": {"reaction_energy_eV": -1.3}, "notes_on_the_results": {"doubts": ["At 250 °C its product mostly falls back.", "On its path the molecule comes near its periodic image, so the values include that contact."]}}, {"equation": "HfCp(NMe₂)₃ → Hf(NMe₂)₃* + C₅H₅*", "doubts": ["Some of these results are doubtful; see the notes after them."], "r²SCAN+rVV10": {"reaction_energy_eV": -1.75}, "notes_on_the_results": {"doubts": ["Another proposed path, which might be lower, came to nothing in DFT.", "On its path the molecule comes near its periodic image, so the values include that contact.", "Its reaction energy is that of a lower form of the product, to which no way was calculated."]}}], "notes_on_the_results": {"doubts": ["The bound molecule comes within 2.3 Å of its periodic image, so its energy includes that contact."]}}, "SiO₂": {"cell": "1.45 nm², 101 atoms before the gas, 1×1 k-points and 540 eV", "doubts": ["Some of these results are doubtful; see the notes after them."], "whole_molecule": {"held_by": "1 hydrogen bond between its N and the face's H", "shortest_distances_Å": {"its N to the face's H": 1.6}, "its_most_stretched_bond": "Hf–N, by 5%", "bader_charge_of_the_bound_molecule_e": 0.15, "binding_energy_eV": {"r²SCAN+rVV10": -1.3, "rev-vdW-DF2": -1.15, "optB88-vdW": -1.51, "HSE06-D3(BJ)": -1.37, "ωB97M-V": -1.32, "spread": "0.36 eV (28%)"}, "vibrations": "calculated", "desorption": {"log10_prefactor_per_second_at_250_C": 20.6, "log10_rate_constant_per_second": {"r²SCAN+rVV10": [6.2, 9.0, 10.9], "rev-vdW-DF2": [8.0, 10.4, 12.0], "optB88-vdW": [3.7, 6.9, 9.1], "HSE06-D3(BJ)": [5.4, 8.3, 10.3], "ωB97M-V": [6.0, 8.8, 10.7], "spread": [4.3, 3.5, 2.9]}}}, "fastest_reaction_by_r²SCAN+rVV10_at_250_C": {"equation": "O–H* + HfCp(NMe₂)₃ → O–Hf(C₅H₅)(NMe₂)₂* + HNMe₂", "sort": "exchange of its NMe₂ with the face's O–H", "lengths_at_its_top_Å": {"O–H, parting": 1.85, "H–N, forming": 1.02, "Hf–O, forming": 2.92}, "reaction_energy_with_the_by_product_in_the_gas_eV": {"r²SCAN+rVV10": -1.74, "rev-vdW-DF2": -1.66, "optB88-vdW": -1.95, "HSE06-D3(BJ)": -1.9, "ωB97M-V": -1.85, "spread": "0.29 eV (17%)"}, "desorption_barrier_of_the_by_product_eV": {"rev-vdW-DF2": 0.46, "optB88-vdW": 0.57, "HSE06-D3(BJ)": 0.44, "ωB97M-V": 0.62}, "vibrations": "calculated"}, "other_reactions": [{"equation": "O–H* + HfCp(NMe₂)₃ → O–Hf(NMe₂)₃* + CpH", "doubts": ["Some of these results are doubtful; see the notes after them."], "r²SCAN+rVV10": {"reaction_energy_with_the_by_product_in_the_gas_eV": -0.67}, "notes_on_the_results": {"doubts": ["Another proposed path, which might be lower, came to nothing in DFT."]}}], "notes_on_the_results": {"doubts": ["One of its paths starts from a minimum at about -1.8 eV in r²SCAN+rVV10, which lies below the bound molecule but wasn't counted as whole. A molecule that settles there is held more firmly, and may face higher barriers, than is given."]}}}, "inhibitor_on_the_clean_surfaces": {"Cu(111)": {"cell": "0.88 nm², 64 atoms before the gas, 4×4 k-points and 510 eV", "whole_molecule": {"held_by": "no bond or hydrogen bond, going by distances", "shortest_distances_Å": {"its N to the face's Cu": 2.36}, "its_most_stretched_bond": "Si–N, by 4%", "bader_charge_of_the_bound_molecule_e": 0.0, "binding_energy_eV": {"r²SCAN+rVV10": -0.93, "rev-vdW-DF2": -0.66, "optB88-vdW": -0.81, "spread": "0.27 eV (29%)"}, "vibrations": "calculated", "desorption": {"log10_prefactor_per_second_at_250_C": 18.0, "log10_rate_constant_per_second": {"r²SCAN+rVV10": [7.8, 9.7, 11.0], "rev-vdW-DF2": [11.0, 12.4, "at once"], "optB88-vdW": [9.2, 10.9, 12.0], "spread": [3.2, 2.7, null]}}}, "fastest_reaction_by_r²SCAN+rVV10_at_250_C": {"equation": "SiMe₃(NMe₂) → C₅H₁₄NSi* + H*, by C–H scission", "doubts": ["Some of these results are doubtful; see the notes after them."], "sort": "scission of one of its C–H bonds", "lengths_at_its_top_Å": {"C–H, parting": 2.1}, "bader_charge_of_the_gas's_atoms_at_its_end_e": -0.26, "reaction_energy_eV": {"r²SCAN+rVV10": -0.37, "rev-vdW-DF2": -0.09, "optB88-vdW": -0.17, "spread": "0.28 eV (76%)"}, "vibrations": "calculated", "log10_prefactor_per_second_at_250_C": 13.2, "notes_on_the_results": {"doubts": ["By r²SCAN+rVV10 at 250 °C its H could return within a second, so its rate holds only if that H is carried off."]}}, "other_reactions": [{"equation": "SiMe₃(NMe₂) → SiMe₃* + NMe₂*", "r²SCAN+rVV10": {"reaction_energy_eV": -0.45}}]}, "SiO₂": {"cell": "1.45 nm², 101 atoms before the gas, 1×1 k-points and 540 eV", "whole_molecule": {"held_by": "1 hydrogen bond between its N and the face's H", "shortest_distances_Å": {"its N to the face's H": 1.61}, "its_most_stretched_bond": "Si–N, by 3%", "bader_charge_of_the_bound_molecule_e": 0.12, "binding_energy_eV": {"r²SCAN+rVV10": -1.08, "rev-vdW-DF2": -1.06, "optB88-vdW": -1.3, "HSE06-D3(BJ)": -1.18, "ωB97M-V": -1.06, "spread": "0.24 eV (22%)"}, "vibrations": "calculated", "desorption": {"log10_prefactor_per_second_at_250_C": 18.4, "log10_rate_constant_per_second": {"r²SCAN+rVV10": [6.5, 8.8, 10.3], "rev-vdW-DF2": [6.8, 9.0, 10.5], "optB88-vdW": [4.0, 6.7, 8.6], "HSE06-D3(BJ)": [5.4, 7.9, 9.6], "ωB97M-V": [6.9, 9.1, 10.6], "spread": [2.9, 2.4, 2.0]}}}, "fastest_reaction_by_r²SCAN+rVV10_at_250_C": {"equation": "O–H* + SiMe₃(NMe₂) → O–SiMe₃* + HNMe₂", "doubts": ["Some of these results are doubtful; see the notes after them."], "sort": "exchange of its NMe₂ with the face's O–H", "lengths_at_its_top_Å": {"O–H, parting": 2.16, "H–N, forming": 1.02, "Si–O, forming": 1.93}, "reaction_energy_with_the_by_product_in_the_gas_eV": {"r²SCAN+rVV10": -0.99, "rev-vdW-DF2": -0.92, "optB88-vdW": -1.02, "HSE06-D3(BJ)": -1.01, "ωB97M-V": -1.0, "spread": "0.10 eV (10%)"}, "desorption_barrier_of_the_by_product_eV": {"r²SCAN+rVV10": 0.51, "rev-vdW-DF2": 0.47, "optB88-vdW": 0.66, "HSE06-D3(BJ)": 0.54, "ωB97M-V": 0.54, "spread": "0.19 eV (37%)"}, "vibrations": "calculated", "log10_prefactor_per_second_at_250_C": 12.1, "notes_on_the_results": {"doubts": ["An approximate top stands in for its transition state, so its rate is rough.", "Its top is a saddle that a separate search of ours found, and wasn't converged again here."]}}}}, "inhibitor_layers": {"Cu(111)": {"form": "a layer of SiC₅H₁₄N from SiMe₃(NMe₂), held by C–Cu bonds (SiMe₃(NMe₂) → SiC₅H₁₄N* + ½ H₂)", "height_Å": 6.2, "bonds_to_the_face": {"C–Cu": {"mean_Å": 2.17}, "N–Cu": {"for_each_molecule": 0.2, "mean_Å": 2.19}}, "share_of_the_face_hidden_from_above": 0.98, "widest_opening_from_above_Å": 0.5, "widest_opening_with_one_missing_Å": 5.2, "energy_of_adding_the_first_eV": {"r²SCAN+rVV10": -0.1, "rev-vdW-DF2": 0.21, "optB88-vdW": 0.15, "spread": "0.31 eV (310%)"}, "notes_on_the_results": {"doubts": ["By r²SCAN+rVV10 this form wouldn't be taken up in 100 s at 100 Pa and then stay for a second, between 100 and 300 °C, so the layer may not form.", "At 200 °C, with the inhibitor at 100 Pa and what it gives off at 0.1 Pa, this layer's free energy is about 2.2 eV a cell above that of the clean face, by r²SCAN+rVV10 and a lone molecule's thermal terms. So it would fill only with more of the inhibitor, or less of that gas."]}}, "SiO₂": {"form": "a layer of SiC₃H₉ from SiMe₃(NMe₂), held by Si–O bonds, in place of some of the face's H (SiMe₃(NMe₂) + H* → SiC₃H₉* + C₂H₇N)", "molecules_in_the_cell": 4, "molecules_per_nm2": 2.8, "height_Å": 3.1, "bonds_to_the_face": {"Si–O": {"for_each_molecule": 1.0, "mean_Å": 1.67}}, "share_of_the_face_hidden_from_above": 0.79, "widest_opening_from_above_Å": 3.2, "widest_opening_with_one_missing_Å": 5.1, "face's_protons_left_in_the_cell": {"O–H": 2}, "energy_of_adding_the_first_eV": {"r²SCAN+rVV10": -1.06, "rev-vdW-DF2": -0.97, "optB88-vdW": -1.11, "HSE06-D3(BJ)": -1.12, "ωB97M-V": -1.06, "spread": "0.15 eV (14%)"}, "loss_by_heat": {"equation": "C₃H₉OSi* + H* → C₃H₁₀OSi", "doubts": ["Some of these results are doubtful; see the notes after them."], "reaction_energy_with_the_by_product_in_the_gas_eV": {"r²SCAN+rVV10": 2.16, "rev-vdW-DF2": 1.95, "optB88-vdW": 2.21, "HSE06-D3(BJ)": 2.31, "ωB97M-V": 2.17, "spread": "0.36 eV (17%)"}, "vibrations": "calculated and estimated", "log10_rate_per_molecule_per_second": {"r²SCAN+rVV10": [-5.6, 1.1], "rev-vdW-DF2": [-3.7, -0.4, 1.9], "optB88-vdW": [-6.0, 1.2], "HSE06-D3(BJ)": [-7.2, 0.2], "ωB97M-V": [-5.7, -1.7, 0.8]}, "notes_on_the_results": {"doubts": ["Its top has no imaginary vibration among the atoms that were moved, so it's very flat, or needs more of the face to move.", "A path with a saddle 0.28 eV lower was passed over, for its poorer product or its other stages.", "The step C₃H₉OSi* + H* → C₃H₁₀OSi uses up a cell's 2 remaining acidic H, so by itself it can take at most 2 of its 4 molecules, and only thins the layer.", "The layer is crowded, in that its weakest molecule gains 0.4 eV less than a lone one in r²SCAN+rVV10. Any one molecule's loss can relieve that, so a fast loss may only thin the layer."]}}, "loss_by_H₂O": {"equation": "C₃H₉Si* + H₂O → C₃H₁₀OSi + H*", "doubts": ["Some of these results are doubtful; see the notes after them."], "reaction_energy_with_the_by_product_in_the_gas_eV": {"rev-vdW-DF2": 0.29, "optB88-vdW": 0.51, "HSE06-D3(BJ)": 0.46, "ωB97M-V": 0.45}, "vibrations": "calculated", "log10_rate_per_molecule_per_second": {"rev-vdW-DF2": [-12.5, -9.8], "HSE06-D3(BJ)": [-14.0, -11.0, -9.0], "ωB97M-V": [-13.4, -10.5, -8.6]}, "notes_on_the_results": {"doubts": ["The layer is crowded, in that its weakest molecule gains 0.4 eV less than a lone one in r²SCAN+rVV10. Any one molecule's loss can relieve that, so a fast loss may only thin the layer."]}}}}, "precursor_on_a_full_layer": {"Cu(111)": "It wasn't calculated, since this layer isn't shown to stay at any of these temperatures, by any of the methods.", "SiO₂": {"note": "These take the layer as given, though r²SCAN+rVV10 doesn't show it to stay at 350 °C.", "cell": "1.45 nm², with 149 atoms in the slab and its layer, 1×1 k-points and a cutoff of 540 eV", "not_searched": ["The clean face's reaction O–H* + HfCp(NMe₂)₃ → O–Hf(NMe₂)₃* + CpH wasn't searched here."], "whole_molecule": {"held_by": "no bond or hydrogen bond, going by distances", "shortest_distances_Å": {"its H to an inhibitor's H": 2.02}, "height_of_its_Hf_above_the_undisturbed_layer's_highest_heavy_atom_Å": 2.1, "bader_charge_of_the_bound_molecule_e": 0.01, "binding_energy_eV": {"r²SCAN+rVV10": -0.64, "rev-vdW-DF2": -0.53, "optB88-vdW": -0.93, "HSE06-D3(BJ)": -0.68, "ωB97M-V": -0.77, "spread": "0.40 eV (62%)"}, "vibrations": "estimated", "desorption": {"log10_rate_constant_per_second": {"r²SCAN+rVV10": [12.9, "at once", "at once"], "rev-vdW-DF2": ["at once", "at once", "at once"], "optB88-vdW": [9.4, 11.3, 12.5], "HSE06-D3(BJ)": [12.3, "at once", "at once"], "ωB97M-V": [11.3, 12.8, "at once"]}}}, "other_reactions": [{"equation": "O–[C₃H₉Si]* + HfCp(NMe₂)₃ → O–Hf(C₅H₅)(NMe₂)₂* + [C₃H₉Si]NMe₂, where the inhibitor's group is in square brackets", "doubts": ["Some of these results are doubtful; see the notes after them."], "notes_on_the_results": {"doubts": ["Its saddle wasn't followed down to the reactants and the products."]}}]}}, "precursor_on_a_layer_with_one_molecule_missing": {"Cu(111)": "It wasn't calculated, since this layer isn't shown to stay at any of these temperatures, by any of the methods.", "SiO₂": {"note": "These take the layer as given, though r²SCAN+rVV10 doesn't show it to stay at 350 °C.", "cell": "1.45 nm², with 137 atoms in the slab and its layer, 1×1 k-points and a cutoff of 540 eV", "not_searched": ["The clean face's reaction O–H* + HfCp(NMe₂)₃ → O–Hf(NMe₂)₃* + CpH wasn't searched here."], "whole_molecule": {"held_by": "no bond or hydrogen bond, going by distances", "shortest_distances_Å": {"its H to the face's O": 2.47}, "height_of_its_Hf_above_the_undisturbed_layer's_highest_heavy_atom_Å": 2.2, "bader_charge_of_the_bound_molecule_e": 0.02, "binding_energy_eV": {"r²SCAN+rVV10": -0.77, "rev-vdW-DF2": -0.7, "optB88-vdW": -1.03, "HSE06-D3(BJ)": -0.83, "ωB97M-V": -0.85, "spread": "0.33 eV (43%)"}, "vibrations": "estimated", "desorption": {"log10_prefactor_per_second_at_250_C": 19.1, "log10_rate_constant_per_second": {"r²SCAN+rVV10": [11.2, 12.7, "at once"], "rev-vdW-DF2": [12.2, "at once", "at once"], "optB88-vdW": [8.2, 10.3, 11.7], "HSE06-D3(BJ)": [10.6, 12.2, "at once"], "ωB97M-V": [10.3, 12.0, "at once"], "spread": [4.0, null, null]}}}, "fastest_reaction_by_r²SCAN+rVV10_at_250_C": {"equation": "O–H* + HfCp(NMe₂)₃ → O–Hf(C₅H₅)(NMe₂)₂* + HNMe₂", "sort": "exchange of its NMe₂ with the face's O–H", "lengths_at_its_top_Å": {"O–H, parting": 1.29, "H–N, forming": 1.22, "Hf–O, forming": 3.86}, "reaction_energy_with_the_by_product_in_the_gas_eV": {"r²SCAN+rVV10": -1.02, "rev-vdW-DF2": -0.85, "optB88-vdW": -1.19, "HSE06-D3(BJ)": -1.08, "ωB97M-V": -1.19, "spread": "0.34 eV (33%)"}, "vibrations": "calculated and estimated", "log10_prefactor_per_second_at_250_C": 11.5}, "other_reactions": [{"equation": "O–[C₃H₉Si]* + HfCp(NMe₂)₃ → O–Hf(C₅H₅)(NMe₂)₂* + [C₃H₉Si]NMe₂, where the inhibitor's group is in square brackets"}]}}, "comparison": {"about": "These are calculated steps on ideal slabs, and no forecast of whether or where a film grows, even where the methods agree. A rule that we built on such steps called 22 of 50 published cases of selective deposition rightly (44%), where always saying “no selectivity” gets 25. What follows comes from the same states as the rates above. The precursor's uptake is how often an empty site gains it for at least a second. Where the bound molecule stays that long, every collision is assumed to count, less any that a calculated saddle before that state turns back. Otherwise it's the collisions times the chance of its likeliest reaction that leaves its central atom there. It has a range where a product can fall back or carry that atom off, or where the whole molecule, if it ignored its neighbours, would fill most sites but leaves within a second, as the further step that uses that state up takes a second or no time. Where r²SCAN+rVV10 has a by-product leave within that second, its calculated exit is the further step, and gives no range. By our own criterion the inhibitor stays where a lone molecule takes the layer's form within 100 s at 100 Pa, and then can't return to the gas within a second. A form that loses an H to a metal, or an acidic one to a bare metallic nitride's N or a metal's adsorbed O (whose hop to the metal is assumed), stays instead unless it's over 0.2 eV uphill in free energy, with that H adsorbed or gone as H₂ at 0.1 Pa, and always where we lack the H's energy. The layer is then taken to be complete, unless heat removes one of its molecules, or takes one over the top of a scission on a metal (other than a β hydrogen's), within a second, which may only thin it, and the precursor then has no rate. Nor has it where a form that wouldn't last crosses such a top, or loses one of two fragments other than H, sooner than it returns to the gas. Otherwise, where no form stays the surface is taken to be clean, though a few molecules may still break there, and where only another form does, whose layer wasn't calculated, the precursor has no rate. A layer is full by our own cut-off on what a further molecule gains, and a missing molecule's site is as it was before the inhibitor came. Further bonds, cross-links and reactions of a molecule's leftover ligands are left out, and only a few sorts of loss were searched. A form that has given off a by-product is assumed not to return, though on a hydroxylated oxide it might, by taking a neighbouring OH's proton.", "the_inhibitor's_fate": {"Cu(111)": {"r²SCAN+rVV10": ["doesn't stay", "doesn't stay", "doesn't stay"], "rev-vdW-DF2": ["doesn't stay", "doesn't stay", "doesn't stay"], "optB88-vdW": ["doesn't stay", "doesn't stay", "doesn't stay"]}, "SiO₂": {"r²SCAN+rVV10": ["stays", "stays", "is thinned by heat"], "rev-vdW-DF2": ["stays", "stays", "is thinned by heat"], "optB88-vdW": ["stays", "stays", "is thinned by heat"], "HSE06-D3(BJ)": ["stays", "stays", "is thinned by heat"], "ωB97M-V": ["stays", "stays", "is thinned by heat"]}}, "log10_of_the_precursor's_uptake_on_Cu(111)_over_that_on_SiO₂": {"without the inhibitor": {"r²SCAN+rVV10": [0.0, -0.1, -0.8], "rev-vdW-DF2": [-1.6, -3.1], "optB88-vdW": [-0.1, -0.8, -1.6]}}, "at_250_C": {"the inhibitor": "By r²SCAN+rVV10, on Cu(111) the inhibitor doesn't stay, and on SiO₂ it stays. On SiO₂ the inhibitor's own barrier is rough, as its top is no saddle. On SiO₂ heat removes a better-held molecule of the layer in very roughly 10^1 s (C₃H₉OSi* + H* → C₃H₁₀OSi, +2.2 eV), but that uses up the acidic H, and so only thins it. What that leaves can differ from the calculated gap. On SiO₂ one more molecule would still lower the free energy, by about 0.5 eV. On SiO₂ our full layer is denser than most measured trimethylsilyl layers on silica, so a real one may block far less.", "without the inhibitor": "By r²SCAN+rVV10, on Cu(111) the precursor is taken up by reacting (HfCp(NMe₂)₃ → C₁₁H₂₂HfN₃* + H*, by C–H scission), at about 10^4 s⁻¹. On Cu(111) that holds only if the H that it loses doesn't return, which is unlikely unless it reacts further, as the step is uphill in free energy even with that H gone as H₂. On SiO₂ the precursor is taken up by reacting (O–H* + HfCp(NMe₂)₃ → O–Hf(C₅H₅)(NMe₂)₂* + HNMe₂), at about 10^4 s⁻¹. Its calculated uptake is within tenfold on the two by r²SCAN+rVV10 and optB88-vdW, but at least tenfold faster on SiO₂ by rev-vdW-DF2. It's over 1 s⁻¹ on both by all 3 methods."}}, "run_times": {"about": "Measured hours of all the calculations that this pair draws on, most of which other records share. A card is a GPU.", "programs": ["dft", "dft", "PET-MAD-S 1.6.0", "dft-python", "simple-dftd3 1.7"], "r²SCAN+rVV10": {"core_hours": 1605.03, "card_hours": 0.39}, "rev-vdW-DF2": {"core_hours": 92.78}, "optB88-vdW": {"core_hours": 88.32}, "HSE06-D3(BJ)": {"core_hours": 5.42, "card_hours": 0.28}, "ωB97M-V": {"core_hours": 25.66, "card_hours": 0.54}, "searches, and other runs": {"core_hours": 523.01, "card_hours": 0.21}}}